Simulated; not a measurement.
{"material": "amorphous Hf₀.₆Mg₀.₄O₁.₆ on monolayer MoTe₂", "family": "amorphous insulators on monolayer channels", "design": {"channel": "MoTe2", "host": "Hf", "guest": "Mg", "share": 0.4, "nitrogen": 0}, "what": "one periodic stack of amorphous Hf₀.₆Mg₀.₄O₁.₆ and monolayer MoTe₂, with two interfaces", "formula": "Hf34Mg23Mo12H8O95Te24", "method": "A stack is periodic, with one perfect trigonal prismatic sheet of 12 formula units between the two faces of a film of the insulator. The film was melted and quenched alone by the learned potential PET-MAD, with every mass set to 25 u, and four hydrogens on each face, which extra anions balance (two H₂O in an oxide). Restraints kept it within 21 Å, the anions apart, and each hydrogen on an anion near its face. That potential, with D3's dispersion, laid the sheet on the film and set the stack's height. Then r²SCAN+rVV10 relaxed its atoms for up to about eight steps at Γ, and r²SCAN at one other k-point lined up the sheet and the film's middle by the potentials at their atoms. The insulator's edges are medians over 6 cells of the glass alone, which PET-MAD quenched and r²SCAN relaxed. They are from PBE0 with 1/ε∞ of exact exchange, in one snapshot of PET-MAD's zero-point and 300 K vibrations. The sheet is cut from the 2H crystal, as r²SCAN+rVV10 relaxes that. Its edges are the free sheet's in HSE06, each moved as spin–orbit coupling moves r²SCAN's. The code is our DFT code, but for the crystal, the spin–orbit shifts and the glass's ε∞, which are VASP's.", "check_against_measurements": {"summary": "This method failed its check, against 20 barriers for holes by photoemission on MoS₂ and WS₂ of one or more layers. A change of insulator was 1.31 eV off (root mean square), where 0.5 was allowed and predicting no change gives 1.28. The values were 1.0 eV off, and the worst, one each of TiO₂ and ZnO, 2.5 eV. Three changes of channel on silica were 0.95 eV off, against 0.57. Six conduction edges by internal photoemission were from 0.4 eV too low to 1.4 eV too high. These figures are from before hydrogen was tethered to the anions in the melt. The channel's gap, which the barrier for electrons subtracts, is unchecked, as are the density, the permittivity and the bonds.", "properties": {}}, "caveats": ["The barriers rest on the dipoles of the film's faces, which the potential and the assumed amount of hydrogen set, and the standard errors leave that out. The potential feels no long-range field, and nothing keeps a film unpolarised. So a stack's barriers are for the film's middle, between faces whose own can differ by 2 eV. An insulator that is grown on a sheet may meet it quite differently, and its screening of the sheet's gap isn't included.", "A stack has a gap if r²SCAN gives it over 0.3 eV at its one k-point. The others are averaged in, and the mean is unsound if they are the majority.", "By our own rule, a cell is partly crystallised if its cations' strongest Bragg peak is over half a perfect crystal's. Glassy ones have 0.15 to 0.4 of it, and some lie between.", "The hybrid's gaps of these glasses can miss those of real films by about 2 eV either way. Silica's is 9.9 eV against a measured 8.9 (Afanas'ev and Stesmans, 2000).", "The quick quench leaves defects in some films, such as molecules of water, or silicon with under four anions."], "this_stack": {"electron_barrier_ev": 2.814, "hole_barrier_ev": 2.05, "r2scan_gap_at_one_k_point_ev": 1.461}, "mean_of_all_stacks": {"electron_barrier_ev": 2.439, "hole_barrier_ev": 2.426, "percent_with_a_gap": 100.0}, "partly_crystallised": false, "strongest_bragg_peak_of_the_cations": 0.259, "closest_pair_across_without_hydrogen": {"atoms": "Te–Mg", "angstrom": 2.99}, "hydrogens_on_no_anion": 0, "quench_ps": 14.4, "structure_from_learned_potential": {"lattice_angstrom": [[12.271, 0.0, 0.0], [-6.135, 10.627, 0.0], [0.0, 0.0, 23.991]], "sites_fractional": [["Mo", 0.1576, 0.6584, 0.0825], ["Te", 0.8204, 0.3211, 0.009], ["Te", 0.8224, 0.3238, 0.1586], ["Mo", 0.3227, 0.9944, 0.0821], ["Te", 0.9903, 0.6582, 0.0084], ["Te", 0.991, 0.6573, 0.1571], ["Mo", 0.158, 0.1596, 0.0829], ["Te", 0.8252, 0.8255, 0.0077], ["Te", 0.8242, 0.8256, 0.1577], ["Mo", 0.3255, 0.4923, 0.0827], ["Te", 0.9904, 0.1586, 0.0081], ["Te", 0.9901, 0.1585, 0.1576], ["Mo", 0.4915, 0.8249, 0.0828], ["Te", 0.1561, 0.4893, 0.0086], ["Te", 0.1583, 0.4918, 0.1567], ["Mo", 0.4885, 0.3258, 0.0819], ["Te", 0.1563, 0.9926, 0.0072], ["Te", 0.1586, 0.9943, 0.1583], ["Mo", 0.6578, 0.6604, 0.0826], ["Te", 0.3226, 0.3251, 0.007], ["Te", 0.3247, 0.3265, 0.158], ["Mo", 0.8242, 0.9916, 0.0827], ["Te", 0.4906, 0.6585, 0.0073], ["Te", 0.4913, 0.6591, 0.1579], ["Mo", 0.655, 0.1571, 0.0838], ["Te", 0.3255, 0.8273, 0.0082], ["Te", 0.3244, 0.8283, 0.1562], ["Mo", 0.8242, 0.4901, 0.0831], ["Te", 0.4905, 0.1591, 0.0076], ["Te", 0.4886, 0.1614, 0.1566], ["Mo", 0.9919, 0.8264, 0.0831], ["Te", 0.6578, 0.4917, 0.0087], ["Te", 0.6569, 0.4921, 0.1566], ["Mo", 0.9885, 0.3241, 0.0832], ["Te", 0.6574, 0.9921, 0.008], ["Te", 0.6577, 0.9909, 0.1576], ["Mg", 0.7748, 0.2276, 0.8045], ["O", 0.8812, 0.4169, 0.3774], ["O", 0.8969, 0.9714, 0.5865], ["O", 0.65, 0.5045, 0.309], ["O", 0.0445, 0.3339, 0.3962], ["Hf", 0.3179, 0.4315, 0.427], ["Hf", 0.8666, 0.954, 0.4866], ["Hf", 0.0199, 0.8808, 0.5922], ["Mg", 0.1002, 0.833, 0.4889], ["O", 0.8482, 0.6684, 0.3802], ["O", 0.1541, 0.6967, 0.3664], ["Mg", 0.5488, 0.9018, 0.549], ["O", 0.3129, 0.8035, 0.8054], ["O", 0.7862, 0.9143, 0.6966], ["O", 0.5448, 0.8348, 0.7521], ["Hf", 0.9594, 0.1658, 0.5851], ["O", 0.7387, 0.3646, 0.8206], ["O", 0.6072, 0.202, 0.6361], ["Hf", 0.13, 0.7779, 0.8351], ["O", 0.1845, 0.6639, 0.8862], ["O", 0.0323, 0.9528, 0.5117], ["Mg", 0.7691, 0.4871, 0.3691], ["Mg", 0.5249, 0.1762, 0.3638], ["O", 0.7751, 0.0375, 0.4283], ["O", 0.0631, 0.5297, 0.4678], ["O", 0.4982, 0.5263, 0.4688], ["Mg", 0.8086, 0.707, 0.828], ["Mg", 0.8334, 0.5054, 0.8761], ["O", 0.2581, 0.806, 0.4744], ["O", 0.8407, 0.7529, 0.6214], ["Hf", 0.4616, 0.3729, 0.3441], ["O", 0.1942, 0.914, 0.5602], ["Mg", 0.2777, 0.5691, 0.6883], ["O", 0.9373, 0.9614, 0.4073], ["Hf", 0.2784, 0.8694, 0.3946], ["O", 0.3408, 0.0137, 0.7626], ["Hf", 0.0613, 0.6457, 0.7101], ["Hf", 0.2812, 0.109, 0.8159], ["O", 0.9671, 0.7095, 0.5387], ["O", 0.5453, 0.0822, 0.2639], ["Hf", 0.9882, 0.3066, 0.7163], ["O", 0.4136, 0.208, 0.3117], ["O", 0.1951, 0.9525, 0.8612], ["O", 0.0721, 0.5889, 0.7899], ["O", 0.0039, 0.1803, 0.6681], ["O", 0.0865, 0.796, 0.7565], ["Mg", 0.3361, 0.6673, 0.8334], ["Hf", 0.0589, 0.4709, 0.8489], ["O", 0.3133, 0.9245, 0.3111], ["O", 0.9138, 0.136, 0.3383], ["O", 0.4153, 0.9334, 0.5679], ["Mg", 0.4036, 0.6662, 0.3488], ["O", 0.262, 0.334, 0.3439], ["O", 0.6615, 0.142, 0.372], ["O", 0.0539, 0.3532, 0.5695], ["O", 0.6222, 0.3545, 0.7109], ["Hf", 0.9779, 0.8414, 0.3578], ["O", 0.2736, 0.7335, 0.6879], ["O", 0.3323, 0.1546, 0.5131], ["O", 0.4637, 0.2357, 0.7875], ["O", 0.0873, 0.7755, 0.6482], ["O", 0.2257, 0.477, 0.8527], ["O", 0.4794, 0.4684, 0.7891], ["O", 0.1777, 0.3283, 0.7335], ["O", 0.7905, 0.1481, 0.5861], ["O", 0.9471, 0.6896, 0.8572], ["Hf", 0.5321, 0.3613, 0.4813], ["Mg", 0.2328, 0.3982, 0.5739], ["O", 0.8522, 0.2856, 0.4744], ["Hf", 0.7533, 0.3942, 0.6442], ["O", 0.7143, 0.6028, 0.7631], ["O", 0.2705, 0.2554, 0.8447], ["O", 0.3604, 0.7308, 0.279], ["O", 0.4454, 0.852, 0.379], ["O", 0.8795, 0.5513, 0.6908], ["O", 0.6156, 0.9277, 0.6297], ["O", 0.7247, 0.4869, 0.4902], ["Hf", 0.479, 0.9076, 0.2974], ["Mg", 0.0467, 0.3337, 0.4829], ["O", 0.0598, 0.7989, 0.2873], ["Hf", 0.5948, 0.7114, 0.4835], ["O", 0.114, 0.0495, 0.328], ["O", 0.6872, 0.5364, 0.868], ["Mg", 0.8795, 0.4582, 0.4903], ["O", 0.4968, 0.6773, 0.8504], ["O", 0.7301, 0.8083, 0.8072], ["O", 0.1701, 0.2433, 0.443], ["O", 0.1812, 0.2187, 0.5885], ["O", 0.0855, 0.4889, 0.6811], ["O", 0.3438, 0.4974, 0.6334], ["Hf", 0.2552, 0.6414, 0.4931], ["O", 0.6951, 0.8863, 0.5287], ["Hf", 0.7867, 0.6259, 0.5476], ["O", 0.8455, 0.3059, 0.6728], ["O", 0.365, 0.5852, 0.7594], ["Mg", 0.349, 0.2227, 0.5859], ["O", 0.1998, 0.6459, 0.5727], ["O", 0.6575, 0.7874, 0.4069], ["Hf", 0.2928, 0.3998, 0.8002], ["Mg", 0.5906, 0.9871, 0.4207], ["Hf", 0.7851, 0.9482, 0.3539], ["O", 0.5645, 0.0642, 0.7264], ["Mg", 0.7095, 0.19, 0.5236], ["Mg", 0.7732, 0.6378, 0.6862], ["O", 0.9394, 0.4462, 0.9047], ["O", 0.5786, 0.0315, 0.4946], ["O", 0.8042, 0.1336, 0.7358], ["Hf", 0.4003, 0.8864, 0.7368], ["Hf", 0.0743, 0.5123, 0.3803], ["Mg", 0.161, 0.1329, 0.5033], ["O", 0.0927, 0.5301, 0.2926], ["Hf", 0.6191, 0.4132, 0.7884], ["O", 0.1025, 0.0044, 0.6533], ["O", 0.7832, 0.751, 0.495], ["O", 0.8225, 0.8271, 0.3154], ["O", 0.1732, 0.0905, 0.7516], ["O", 0.2713, 0.5712, 0.405], ["O", 0.3977, 0.318, 0.4219], ["O", 0.5704, 0.2313, 0.514], ["Hf", 0.5158, 0.5222, 0.6201], ["O", 0.7249, 0.0603, 0.8366], ["Mg", 0.1784, 0.942, 0.7082], ["Hf", 0.5604, 0.6569, 0.7675], ["O", 0.5998, 0.3562, 0.3934], ["O", 0.4746, 0.5501, 0.3571], ["O", 0.6416, 0.915, 0.3053], ["Hf", 0.8396, 0.2245, 0.3947], ["O", 0.4657, 0.3903, 0.5599], ["Hf", 0.1724, 0.1802, 0.6808], ["O", 0.4465, 0.7353, 0.5029], ["O", 0.2459, 0.462, 0.4993], ["Hf", 0.0969, 0.185, 0.3661], ["Hf", 0.4204, 0.0504, 0.506], ["Hf", 0.7246, 0.9485, 0.7668], ["Hf", 0.7255, 0.844, 0.621], ["O", 0.3584, 0.224, 0.6669], ["O", 0.4116, 0.0474, 0.4214], ["O", 0.6027, 0.6587, 0.6824], ["O", 0.3436, 0.9708, 0.6678], ["Mg", 0.26, 0.0502, 0.2975], ["Mg", 0.6827, 0.6671, 0.3546], ["Mg", 0.0359, 0.4913, 0.5966], ["Mg", 0.1867, 0.7232, 0.2859], ["Hf", 0.6952, 0.1078, 0.6619], ["O", 0.6837, 0.5112, 0.6202], ["Hf", 0.4704, 0.1633, 0.7069], ["O", 0.9773, 0.1415, 0.5042], ["O", 0.6092, 0.6658, 0.5713], ["O", 0.9647, 0.3226, 0.7978], ["O", 0.8622, 0.4501, 0.5744], ["O", 0.1248, 0.8851, 0.4108], ["Hf", 0.26, 0.8265, 0.6093], ["H", 0.0834, 0.468, 0.2658], ["H", 0.6662, 0.5192, 0.2695], ["H", 0.0089, 0.7885, 0.2549], ["H", 0.6352, 0.1305, 0.2599], ["H", 0.563, 0.7367, 0.8739], ["H", 0.7028, 0.0324, 0.8745], ["H", 0.1783, 0.6601, 0.9262], ["H", 0.6268, 0.5255, 0.8961]]}, "structure_after_r2scan": {"lattice_angstrom": [[12.271, 0.0, 0.0], [-6.135, 10.627, 0.0], [0.0, 0.0, 23.991]], "sites_fractional": [["Mo", 0.0605, 0.6224, 0.0864], ["Te", 0.7273, 0.278, 0.0088], ["Te", 0.7299, 0.2797, 0.1642], ["Mo", 0.2405, 0.9494, 0.087], ["Te", 0.8957, 0.6121, 0.0091], ["Te", 0.895, 0.6114, 0.1642], ["Mo", 0.0624, 0.1272, 0.0869], ["Te", 0.7304, 0.7801, 0.0089], ["Te", 0.7298, 0.7789, 0.1654], ["Mo", 0.2466, 0.4459, 0.0874], ["Te", 0.896, 0.112, 0.0085], ["Te", 0.896, 0.1135, 0.1653], ["Mo", 0.3846, 0.7646, 0.0874], ["Te", 0.0663, 0.4445, 0.0177], ["Te", 0.0624, 0.4427, 0.1544], ["Mo", 0.3809, 0.2646, 0.0872], ["Te", 0.0616, 0.9475, 0.0167], ["Te", 0.0613, 0.9482, 0.1567], ["Mo", 0.563, 0.6276, 0.0866], ["Te", 0.2297, 0.2793, 0.0087], ["Te", 0.2291, 0.2787, 0.1657], ["Mo", 0.7445, 0.9461, 0.0875], ["Te", 0.3964, 0.6127, 0.0086], ["Te", 0.398, 0.6125, 0.166], ["Mo", 0.5604, 0.1263, 0.0878], ["Te", 0.2302, 0.782, 0.0119], ["Te", 0.2282, 0.7787, 0.1619], ["Mo", 0.742, 0.4454, 0.0865], ["Te", 0.3949, 0.1131, 0.0089], ["Te", 0.3932, 0.1123, 0.1658], ["Mo", 0.8833, 0.7669, 0.0868], ["Te", 0.561, 0.4455, 0.0181], ["Te", 0.5618, 0.4464, 0.1556], ["Mo", 0.8819, 0.2643, 0.0859], ["Te", 0.5639, 0.9468, 0.0187], ["Te", 0.5624, 0.9457, 0.1558], ["Mg", 0.7893, 0.2305, 0.8014], ["O", 0.9089, 0.4347, 0.3776], ["O", 0.9178, 0.9809, 0.5863], ["O", 0.6781, 0.5216, 0.307], ["O", 0.0736, 0.3508, 0.3969], ["Hf", 0.3395, 0.4443, 0.4263], ["Hf", 0.8889, 0.9652, 0.484], ["Hf", 0.0402, 0.8884, 0.5916], ["Mg", 0.1223, 0.8437, 0.4873], ["O", 0.8721, 0.6865, 0.3791], ["O", 0.1872, 0.7123, 0.3657], ["Mg", 0.5736, 0.9166, 0.5477], ["O", 0.3308, 0.8077, 0.8049], ["O", 0.8058, 0.9103, 0.6966], ["O", 0.564, 0.8406, 0.7508], ["Hf", 0.9805, 0.175, 0.5839], ["O", 0.7562, 0.3693, 0.8201], ["O", 0.6262, 0.2106, 0.6354], ["Hf", 0.1478, 0.7821, 0.8345], ["O", 0.1997, 0.664, 0.8848], ["O", 0.0517, 0.9607, 0.5105], ["Mg", 0.7958, 0.5044, 0.369], ["Mg", 0.5531, 0.1938, 0.3564], ["O", 0.7991, 0.0525, 0.4259], ["O", 0.0891, 0.5499, 0.4666], ["O", 0.5227, 0.5417, 0.4667], ["Mg", 0.8257, 0.7101, 0.8286], ["Mg", 0.8493, 0.5077, 0.8773], ["O", 0.2893, 0.828, 0.4725], ["O", 0.8601, 0.7593, 0.6197], ["Hf", 0.488, 0.3922, 0.3432], ["O", 0.2113, 0.9186, 0.5602], ["Mg", 0.298, 0.5771, 0.6876], ["O", 0.9627, 0.9783, 0.4048], ["Hf", 0.3043, 0.8879, 0.392], ["O", 0.3607, 0.0199, 0.7627], ["Hf", 0.0791, 0.6518, 0.7094], ["Hf", 0.299, 0.1137, 0.8153], ["O", 0.9857, 0.7161, 0.5363], ["O", 0.5727, 0.1164, 0.2757], ["Hf", 0.0073, 0.3124, 0.7153], ["O", 0.4368, 0.2307, 0.308], ["O", 0.2133, 0.9567, 0.8608], ["O", 0.0883, 0.593, 0.7891], ["O", 0.0253, 0.1889, 0.6664], ["O", 0.1052, 0.8022, 0.7563], ["Mg", 0.3513, 0.6691, 0.8327], ["Hf", 0.0719, 0.4728, 0.8481], ["O", 0.3341, 0.94, 0.3077], ["O", 0.9409, 0.1542, 0.337], ["O", 0.4372, 0.9455, 0.5668], ["Mg", 0.4277, 0.6829, 0.3469], ["O", 0.2852, 0.3506, 0.3438], ["O", 0.6932, 0.168, 0.3731], ["O", 0.0774, 0.3629, 0.5692], ["O", 0.6418, 0.3628, 0.7106], ["Hf", 0.0021, 0.8583, 0.3552], ["O", 0.295, 0.7419, 0.6874], ["O", 0.3493, 0.1564, 0.5116], ["O", 0.4811, 0.242, 0.7869], ["O", 0.1074, 0.7824, 0.6479], ["O", 0.238, 0.4773, 0.852], ["O", 0.4976, 0.474, 0.7905], ["O", 0.1965, 0.3322, 0.7337], ["O", 0.813, 0.1602, 0.5863], ["O", 0.9651, 0.6924, 0.8579], ["Hf", 0.5574, 0.3755, 0.4786], ["Mg", 0.2567, 0.4064, 0.5721], ["O", 0.8799, 0.3011, 0.4749], ["Hf", 0.7727, 0.4029, 0.6434], ["O", 0.7324, 0.6076, 0.7635], ["O", 0.2888, 0.2598, 0.845], ["O", 0.3849, 0.7488, 0.2763], ["O", 0.4734, 0.8716, 0.3751], ["O", 0.8981, 0.5602, 0.6897], ["O", 0.6394, 0.9376, 0.6292], ["O", 0.7489, 0.4991, 0.4883], ["Hf", 0.5036, 0.9262, 0.294], ["Mg", 0.0707, 0.3452, 0.4832], ["O", 0.0772, 0.8034, 0.286], ["Hf", 0.6177, 0.7266, 0.4805], ["O", 0.1383, 0.0643, 0.325], ["O", 0.7048, 0.5399, 0.8706], ["Mg", 0.9063, 0.4745, 0.49], ["O", 0.5129, 0.6822, 0.8508], ["O", 0.7462, 0.8114, 0.8077], ["O", 0.194, 0.2546, 0.4424], ["O", 0.2021, 0.2256, 0.5872], ["O", 0.1048, 0.4961, 0.6803], ["O", 0.3638, 0.5049, 0.6326], ["Hf", 0.2807, 0.6583, 0.4918], ["O", 0.7185, 0.8997, 0.5263], ["Hf", 0.8063, 0.6377, 0.5455], ["O", 0.8618, 0.3141, 0.6757], ["O", 0.3822, 0.5894, 0.7594], ["Mg", 0.3712, 0.2304, 0.5838], ["O", 0.2238, 0.6586, 0.5713], ["O", 0.6834, 0.8046, 0.4039], ["Hf", 0.3101, 0.4035, 0.8006], ["Mg", 0.6163, 0.0097, 0.4185], ["Hf", 0.8091, 0.966, 0.3512], ["O", 0.5853, 0.0738, 0.7265], ["Mg", 0.7344, 0.2077, 0.524], ["Mg", 0.7894, 0.6445, 0.6857], ["O", 0.9523, 0.4437, 0.9052], ["O", 0.6049, 0.0476, 0.4937], ["O", 0.8251, 0.1347, 0.7333], ["Hf", 0.4202, 0.8938, 0.7368], ["Hf", 0.1014, 0.528, 0.38], ["Mg", 0.1811, 0.1411, 0.5023], ["O", 0.1158, 0.5441, 0.292], ["Hf", 0.6366, 0.418, 0.7882], ["O", 0.1223, 0.0116, 0.6525], ["O", 0.8042, 0.7625, 0.4925], ["O", 0.8479, 0.8458, 0.3121], ["O", 0.1931, 0.097, 0.7506], ["O", 0.2995, 0.5886, 0.4046], ["O", 0.4214, 0.3326, 0.4206], ["O", 0.5908, 0.2445, 0.5129], ["Hf", 0.5357, 0.5318, 0.6173], ["O", 0.7415, 0.0645, 0.8342], ["Mg", 0.1969, 0.9484, 0.708], ["Hf", 0.5773, 0.6606, 0.7672], ["O", 0.6246, 0.3734, 0.3912], ["O", 0.5015, 0.5685, 0.3539], ["O", 0.6712, 0.9435, 0.3007], ["Hf", 0.8682, 0.2422, 0.395], ["O", 0.482, 0.3998, 0.5566], ["Hf", 0.1932, 0.1877, 0.6795], ["O", 0.4705, 0.7498, 0.5016], ["O", 0.2672, 0.4756, 0.4982], ["Hf", 0.1217, 0.1991, 0.3653], ["Hf", 0.4435, 0.0605, 0.5027], ["Hf", 0.7444, 0.9511, 0.7653], ["Hf", 0.7477, 0.8526, 0.6194], ["O", 0.3787, 0.2312, 0.6654], ["O", 0.4416, 0.0653, 0.4173], ["O", 0.6194, 0.6594, 0.6822], ["O", 0.3652, 0.9799, 0.6679], ["Mg", 0.2883, 0.0716, 0.296], ["Mg", 0.7087, 0.6846, 0.3515], ["Mg", 0.0601, 0.5019, 0.5956], ["Mg", 0.2085, 0.7369, 0.285], ["Hf", 0.7152, 0.1176, 0.6613], ["O", 0.7014, 0.5174, 0.6179], ["Hf", 0.4901, 0.1712, 0.7065], ["O", 0.9997, 0.1515, 0.503], ["O", 0.6302, 0.6773, 0.5693], ["O", 0.9794, 0.3261, 0.7963], ["O", 0.8829, 0.4541, 0.5743], ["O", 0.148, 0.898, 0.4084], ["Hf", 0.2826, 0.8377, 0.6089], ["H", 0.086, 0.477, 0.2652], ["H", 0.6907, 0.5331, 0.2673], ["H", 0.015, 0.776, 0.2567], ["H", 0.663, 0.1526, 0.2773], ["H", 0.5819, 0.7435, 0.8727], ["H", 0.7108, 0.0327, 0.8709], ["H", 0.1921, 0.6615, 0.9248], ["H", 0.6389, 0.5275, 0.8959]]}, "definitions": "The barrier for holes is the channel's valence edge less the insulator's, and that for electrons is the insulator's conduction edge less the channel's. By our own rule, the glass's valence edge passes over one filled level for every 20 anions, which in oxides usually puts it 0.2 to 0.7 eV under the highest, and with nitrogen can put it further. Its conduction edge passes over up to as many empty levels that are spread over fewer than ten atoms.", "run_times": ["r²SCAN and HSE06 on the channel in our DFT code, 2 runs (3 to 12 atoms): 17 to 235 s each on 16 vCPUs (AMD EPYC, Intel Xeon).", "melt, quench and vibrations of the glass with PET-MAD, 6 runs (104 atoms): 1,534 to 2,556 s each on 4 vCPUs (AMD EPYC).", "r²SCAN relaxation of the glass in our DFT code, 6 runs (104 atoms): 89 to 651 s each on 16 vCPUs (AMD EPYC, Intel Xeon).", "levels of the glass in our DFT code, once with HSE06 and twice with dielectric-dependent PBE0, 6 runs (104 atoms): 507 to 1,567 s each on 16 vCPUs (AMD EPYC, Intel Xeon).", "melt and quench of the film with PET-MAD, 16 runs (160 atoms): 1,097 to 3,594 s each on 4 vCPUs (AMD EPYC, Intel Xeon).", "relaxation of the sheet on the film with PET-MAD and D3, 16 runs (196 atoms): 483 to 743 s each on 4 vCPUs (AMD EPYC).", "r²SCAN+rVV10 relaxation of the stack in our DFT code, 16 runs (196 atoms): 129 to 332 s each on 16 vCPUs (AMD EPYC, Intel Xeon)."]}